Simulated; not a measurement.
{"material": "amorphous SrTiO₃", "defect": "holes trapped by the film itself, singly and as a closed-shell pair", "method": "These results are calculated by density functional theory, in the hybrid HSE06 unless a key names another functional. The film is modelled by 6 periodic cells, with no surface, which were chosen from 8 for a low energy and a wide gap. First the learned potential PET-MAD-S 1.6 quenched them from the melt at about 60 K/ps, with springs to keep hot anions from pairing. r²SCAN then aged each by keeping whichever of over 100 local disturbances lowered it, and r²SCAN+rVV10 relaxed it to zero stress. Plain r²SCAN then relaxed its atoms once more. Each site is one cell, with the deepest trap that was found in it at each charge. A pair can lie elsewhere than a single carrier, or switch several bonds, so U needn't be one trap's. Our plane-wave PAW DFT code relaxed each charge at fixed volume and spin, first in r²SCAN (500 eV) from distorted starts and from the neighbouring charges' structures, and then in HSE06 (450 eV) from the best of those, at Γ. Spin–orbit coupling and zero-point motion are left out. Charged cells have Kumagai and Oba's correction, and vertical levels that of Gake et al., both in our own code, with the film's dielectric constants from perturbation theory in r²SCAN, at Γ in one to three of its cells.", "known_error": "In our tests, mostly on vacancies, H and main-group guests in oxides and nitrides, a site's thermodynamic level in HSE06 moved by 0.05 eV in VASP at the same structures (root mean square), by 0.2 in a cell four times as large, and by 0.2 with 60% more starts, which moved a mean of six sites by 0.1. Most hardly moved, and a few by 1 eV or more. Those starts moved HSE06's vertical levels by 0.4 eV, and formation energies in both HSE06 and r²SCAN by 0.2, apart from two sites in Si₃N₄. Where we compared them, HSE06's gaps of such cells lay from about 1.5 eV under measured ones (SiO₂ and AlN) to about 1 over (Nb₂O₅), so whether a level near an edge is in a real film's gap isn't settled.", "check_against_measurements": "In HSE06, eleven vertical levels in amorphous oxides were 0.9 eV from measured absorption, photoemission and detrapping energies (root mean square), which misses our bar of 0.6, though an absorption also has the attraction that these leave out. The error in a change was 1.2 eV, against 2.1 for predicting none. HSE06's thermodynamic levels in two silicate glasses failed against redox potentials in melts: under 80% of pairs were in order, and changes were worse than predicting none. A melt compensates each charge and these cells don't, and the errors follow the defect's charge, by about 1 eV for each unit.", "definitions": "A level is the Fermi level at which two relaxed charges are equal in energy, whatever barrier lies between them. A vertical level keeps the atoms of its first charge, and has no attraction between electron and hole. Each method's edges are its own highest filled and lowest empty levels of the same cell with nothing added. They can be tail states, and they and the film's own traps can lie on the miscoordinated atoms that a fast quench leaves. U is the level at which a charge gains an electron less that at which it loses one. A carrier counts as spread if under about half of it lies in a sphere of 15 atoms' volume. So small a cell can't hold a shallow, hydrogen-like state. A state with no unpaired electron is spin-restricted. Each method has its own state of each charge, which is the lowest that it found, except that one with a spread carrier has to be 0.7 eV lower to count. Charges that weren't tried can be lower, as the film itself can trap further carriers. A bond is any contact within 0.45 Å of the covalent radii's sum that no third atom bridges at over 80°. An atom's spin or share is that in its Voronoi cell.", "charges_tried": ["+2", "+1", "0"], "site": "5 of 6", "the_host_cells_atoms_by_number_of_bonds_in_r2scan": {"O": {"3": 14, "4": 40, "5": 9}, "Sr": {"4": 1, "6": 6, "7": 7, "8": 6, "9": 1}, "Ti": {"4": 6, "5": 13, "6": 2}}, "structure_before_relaxing_made_from_the_r2scan_host": {"lattice_angstrom": [[11.443, -0.013, 0.258], [-0.013, 11.755, 0.072], [0.257, 0.072, 11.609]], "positions_angstrom": {"O1": [4.34, 10.7, 6.06], "O2": [10.45, 4.38, 7.24], "O3": [7.35, 6.31, 5.52], "O4": [7.65, 3.07, 11.07], "O5": [8.43, 11.63, 3.08], "O6": [7.94, 4.73, 8.48], "O7": [0.7, 8.06, 2.17], "O8": [5.87, 0.9, 9.44], "O9": [1.6, 5.86, 6.23], "O10": [5.64, 9.7, 1.68], "O11": [1.73, 10.76, 7.33], "O12": [8.86, 8.79, 3.14], "O13": [4.1, 3.38, 1.82], "O14": [6.1, 6.74, 1.42], "O15": [4.25, 10.27, 8.9], "O16": [2.01, 8.02, 4.52], "O17": [1.62, 9.99, 0.01], "O18": [11.07, 3.3, 2.22], "O19": [4.12, 8.38, 11.64], "O20": [3.61, 1.68, 7.8], "O21": [8.29, 1.1, 8.62], "O22": [6.29, 0.63, 0.4], "O23": [1.92, 2.21, 3.44], "O24": [10.92, 5.05, 10.88], "O25": [8.32, 4.06, 1.99], "O26": [9.1, 7.48, 9.55], "O27": [6.93, 8.7, 7.88], "O28": [6.78, 1.25, 5.83], "O29": [1.42, 7.29, 11.26], "O30": [10.83, 2.08, 9.35], "O31": [1.5, 4.2, 8.92], "O32": [3.28, 1.31, 10.6], "O33": [2.77, 9.96, 2.52], "O34": [6.41, 3.87, 4.33], "O35": [11.38, 11.18, 10.35], "O36": [10.83, 11.77, 7.63], "O37": [3.12, 6.99, 1.96], "O38": [9.72, 2.62, 4.62], "O39": [10.05, 9.52, 0.48], "O40": [3.29, 8.16, 7.22], "O41": [9.75, 6.94, 1.4], "O42": [9.05, 0.6, 10.99], "O43": [6.82, 9.38, 10.59], "O44": [9.16, 10.25, 9.05], "O45": [3.76, 3.14, 5.32], "O46": [4.75, 3.79, 9.49], "O47": [4.45, 5.95, 5.08], "O48": [1.23, 6.91, 8.7], "O49": [-0.01, 8.61, 6.85], "O50": [5.95, 3.65, 6.85], "O51": [1.03, 10.86, 4.77], "O52": [1.07, 2.55, 6.78], "O53": [9.89, 10.51, 5.44], "O54": [0.07, 0.87, 0.72], "O55": [2.14, 4.75, 11.5], "O56": [11.34, 10.33, 2.57], "O57": [6.95, 10.01, 5.02], "O58": [4.85, 1.55, 3.76], "O59": [4.7, 8.03, 3.62], "O60": [6.16, 5.99, 10.2], "O61": [2.41, 4.99, 3.53], "O62": [5.42, 6.05, 7.55], "O63": [10.15, 5.37, 3.9], "Sr64": [5.04, 10.84, 3.7], "Sr65": [5.62, 8.16, 5.9], "Sr66": [10.92, 0.76, 3.5], "Sr67": [7.92, 6.43, 3.09], "Sr68": [4.25, 5.22, 0.27], "Sr69": [1.53, 0.77, 8.87], "Sr70": [3.31, 4.34, 7.3], "Sr71": [9.17, 6.46, 7.28], "Sr72": [0.46, 4.13, 4.95], "Sr73": [6.42, 2.5, 1.97], "Sr74": [8.48, 2.77, 6.85], "Sr75": [2.6, 0.95, 5.59], "Sr76": [4.97, 7.93, 9.34], "Sr77": [6.53, 11.28, 7.51], "Sr78": [7.78, 10.48, 0.9], "Sr79": [8.44, 5.74, 11.17], "Sr80": [11.22, 8.72, 9.87], "Sr81": [4.69, 10.92, 11.26], "Sr82": [1.95, 2.4, 0.84], "Sr83": [0.48, 5.67, 1.74], "Sr84": [10.16, 2.73, 11.69], "Ti85": [7.4, 1.41, 10.54], "Ti86": [1.54, 7.42, 6.98], "Ti87": [4.41, 1.97, 9.35], "Ti88": [3.33, 3.31, 3.5], "Ti89": [9.64, 3.79, 3.23], "Ti90": [9.81, 0.26, 9.21], "Ti91": [7.98, 8.91, 9.33], "Ti92": [11.54, 3.4, 8.27], "Ti93": [1.34, 9.54, 3.39], "Ti94": [11.37, 10.42, 6.56], "Ti95": [3.36, 10.01, 7.39], "Ti96": [6.2, 4.89, 8.77], "Ti97": [5.63, 2.43, 5.22], "Ti98": [8.51, 10.29, 4.24], "Ti99": [2.12, 8.31, 0.69], "Ti100": [4.94, 8.05, 1.75], "Ti101": [3.2, 6.8, 3.87], "Ti102": [0.03, 10.91, 0.3], "Ti103": [1.11, 5.52, 10.19], "Ti104": [10.31, 8.51, 1.99], "Ti105": [5.98, 5.17, 5.72]}}, "gap_in_hse06_ev": 4.97, "gap_in_r2scan_ev": 3.64, "levels": [{"charges": "+2/+1", "above_valence_edge_in_hse06_ev": 2.09, "below_conduction_edge_in_hse06_ev": 2.87, "above_valence_edge_in_r2scan_ev": 1.14}, {"charges": "+1/0", "above_valence_edge_in_hse06_ev": 0.9, "below_conduction_edge_in_hse06_ev": 4.07, "above_valence_edge_in_r2scan_ev": 0.25}, {"charges": "+2/0", "above_valence_edge_in_hse06_ev": 1.49, "below_conduction_edge_in_hse06_ev": 3.47, "above_valence_edge_in_r2scan_ev": 0.69}], "vertical_levels": [{"from_charge": "+1", "to_charge": "0", "above_valence_edge_in_hse06_ev": 3.36, "below_conduction_edge_in_hse06_ev": 1.61}], "u_by_charge_in_hse06_ev": {"+1": -1.2}, "states_in_hse06": [{"charge": "+2", "unpaired_electrons": 0, "carriers": "bound", "lowest_of_the_charges_tried_at_fermi_levels": "below 1.49 eV", "correction_included_in_hse06_ev": 0.32, "new_bonds_between_anions": ["O10–O59 at 1.46 Å"], "trapped_pairs": [{"what": "two holes, in a new bond", "mainly_on": [{"atom": "O10", "bonds": "O at 1.46, Ti at 1.98, Sr at 2.55, Sr at 2.56 Å"}, {"atom": "O59", "bonds": "O at 1.46, Ti at 1.93, Sr at 2.59, Sr at 2.66 Å"}]}], "unpaired_electrons_tried_in_either_method": [0], "starts": {"HSE06": 2, "r²SCAN": 25}, "largest_force_ev_per_angstrom": 0.014, "relaxed_positions_of_atoms_that_moved_over_0.15_angstrom": {"O1": [4.58, 10.75, 6.14], "O5": [8.3, 11.44, 3.2], "O9": [1.92, 5.97, 5.96], "O10": [5.77, 9.61, 2.14], "O11": [1.87, 10.94, 7.18], "O12": [9.02, 8.64, 3.33], "O14": [6.0, 6.6, 1.46], "O15": [4.07, 10.34, 9.02], "O27": [6.69, 8.79, 8.07], "O28": [6.66, 1.34, 5.7], "O29": [1.59, 7.24, 11.24], "O33": [2.73, 9.75, 2.3], "O34": [6.39, 4.1, 4.32], "O36": [10.86, 11.61, 7.73], "O37": [3.31, 7.02, 2.31], "O43": [6.78, 9.33, 10.82], "O44": [8.91, 10.34, 9.1], "O45": [3.77, 3.33, 5.27], "O47": [4.57, 6.35, 4.81], "O48": [1.27, 6.88, 8.55], "O49": [0.16, 8.7, 6.84], "O51": [1.24, 10.89, 4.67], "O53": [10.18, 10.66, 5.34], "O57": [7.35, 10.05, 5.41], "O58": [4.83, 1.8, 3.69], "O59": [5.57, 8.81, 3.34], "O61": [2.24, 4.91, 3.49], "O62": [5.27, 6.07, 7.48], "Sr64": [5.82, 11.37, 4.01], "Sr65": [5.7, 8.38, 5.88], "Sr68": [4.13, 5.21, 0.18], "Sr73": [6.33, 2.69, 1.81], "Sr76": [4.79, 7.96, 9.38], "Sr77": [6.75, 11.36, 7.54], "Sr83": [0.35, 5.6, 1.64], "Ti91": [7.83, 8.93, 9.44], "Ti94": [11.58, 10.48, 6.54], "Ti95": [3.46, 10.14, 7.39], "Ti97": [5.63, 2.68, 5.19], "Ti98": [8.74, 10.18, 4.36], "Ti100": [4.88, 7.88, 1.79], "Ti101": [2.87, 6.51, 4.16], "Ti105": [5.93, 5.37, 5.72]}}, {"charge": "+1", "unpaired_electrons": 1, "carriers": "bound", "correction_included_in_hse06_ev": 0.06, "atoms_with_most_spin": [{"atom": "O59", "spin": 0.56, "bonds": "Ti at 1.85, Sr at 2.40, Sr at 2.69 Å"}, {"atom": "O10", "spin": 0.47, "bonds": "Ti at 1.88, Sr at 2.44, Sr at 2.53, Sr at 2.62 Å"}], "other_minima": [{"uncorrected_energy_over_this_in_hse06_ev": 0.12, "unpaired_electrons": 1}, {"uncorrected_energy_over_this_in_hse06_ev": 0.47, "unpaired_electrons": 1}], "unpaired_electrons_tried_in_either_method": [1], "starts": {"HSE06": 6, "r²SCAN": 12}, "largest_force_ev_per_angstrom": 0.037, "relaxed_positions_of_atoms_that_moved_over_0.15_angstrom": {"O1": [4.55, 10.7, 6.13], "O5": [8.24, 11.41, 3.18], "O9": [1.85, 5.94, 6.0], "O11": [1.86, 10.89, 7.21], "O12": [9.07, 8.65, 3.39], "O15": [4.12, 10.31, 9.01], "O27": [6.77, 8.71, 8.04], "O28": [6.67, 1.27, 5.69], "O33": [2.73, 9.72, 2.33], "O36": [10.89, 11.63, 7.73], "O37": [3.37, 7.01, 2.33], "O43": [6.78, 9.32, 10.74], "O44": [8.97, 10.31, 9.09], "O47": [4.53, 6.2, 4.88], "O49": [0.13, 8.68, 6.81], "O51": [1.22, 10.86, 4.7], "O53": [10.15, 10.71, 5.36], "O57": [7.31, 10.0, 5.41], "O58": [4.82, 1.71, 3.68], "O59": [5.54, 8.5, 3.56], "O61": [2.25, 4.89, 3.49], "Sr64": [5.71, 11.17, 3.92], "Sr68": [4.15, 5.36, 0.35], "Sr73": [6.33, 2.65, 1.82], "Sr77": [6.73, 11.31, 7.52], "Sr83": [0.32, 5.61, 1.63], "Ti94": [11.55, 10.46, 6.54], "Ti97": [5.62, 2.57, 5.17], "Ti98": [8.71, 10.2, 4.37], "Ti101": [2.92, 6.51, 4.09]}}, {"charge": "0", "unpaired_electrons": 0, "lowest_of_the_charges_tried_at_fermi_levels": "above 1.49 eV", "other_minima": [{"uncorrected_energy_over_this_in_hse06_ev": 0.45, "unpaired_electrons": 0}], "unpaired_electrons_tried_in_either_method": [0], "starts": {"HSE06": 2, "r²SCAN": 7}, "largest_force_ev_per_angstrom": 0.022}]}